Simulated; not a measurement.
{"formula": "Ru2TiSi", "space_group": "Fm-3m", "property": "relaxed structure and ground state", "method": {"name": "revPBE", "program": "dft", "in_general": "The crystal is relaxed with density functional theory in a plane-wave PAW code, using revPBE, a GGA functional, with spin. DFT starts from a learned potential's guess (PET-MAD or PET-OMat) where that lies near the starting structure, and from the starting structure too where the guess goes far. A few collinear magnetic orders are tried wherever a moment survives, and the relaxation keeps the starting symmetry unless such an order lowers it. All this is at 0 K, for perfectly ordered crystals, without zero-point energy, spin–orbit coupling, a Hubbard U or long-range dispersion forces."}, "structure": {"cell": {"a": 6.02}, "sites": [["Ru", "8c", 0.25, 0.25, 0.25], ["Ti", "4a", 0, 0, 0], ["Si", "4b", 0.5, 0.5, 0.5]], "relaxed_in": "revPBE", "starting_structure": "a calculated one from the Materials Cloud three-dimensional crystals database, as copied in the data set Massive Atomic Diversity", "before_relaxation": {"space_group": "Fm-3m", "cell": {"a": 5.933}, "sites": [["Ru", "8c", 0.25, 0.25, 0.25], ["Ti", "4a", 0, 0, 0], ["Si", "4b", 0.5, 0.5, 0.5]]}}, "values": {"volume_Å3_per_atom": 13.63, "density_g_per_cm3": 8.47, "formation_energy_eV_per_atom": -0.859, "band_gap_eV": 0.0, "magnetic_order": "none"}, "notes_on_the_results": {"notes": ["Relaxed Ru₂TiSi: space group Fm-3m, 4 atoms in the primitive cell, 13.63 Å³ per atom, 8.47 g/cm³", "Neighbours: Ru has 4 Si at 2.61 Å, 4 Ti at 2.61 Å and 6 Ru at 3.01 Å. Ti has 8 Ru at 2.61 Å and 6 Si at 3.01 Å. Si has 8 Ru at 2.61 Å and 6 Ti at 3.01 Å.", "Formation energy: −0.859 eV per atom, from hcp Ru (space group P6_3/mmc), hcp Ti (space group P6_3/mmc) and Si (space group Fd-3m).", "Magnetism: no moments. No lower state came from starting with parallel spins.", "Band gap (revPBE): none, as the valence and conduction bands overlap, by at least 0.04 eV. The density of states at the Fermi level, averaged over about 0.1 eV, is under 0.02 per eV per atom."]}, "run_times": {"this_calculation": ["The learned potential PET-MAD, first guess at the structure, which DFT may not use (4 atoms): 12 s on 4 vCPUs (Intel Xeon).", "revPBE single point, 4 runs (4 atoms): from 2 s (8×8×8 k-mesh, light settings) to 3 s (8×8×8 k-mesh, spin-polarised, light settings) on 4 vCPUs (AMD EPYC), summing to 11 s.", "revPBE relaxation, 2 runs (4 atoms): 3 s (9×9×9 k-mesh, 5 steps) and 6 s (16×16×16 k-mesh, 4 steps) on 4 vCPUs (AMD EPYC).", "revPBE single point with band energies, 3 runs (4 atoms, 9×9×9 k-mesh): from 2 s (bands at 5 k-points) to 5 s (bands at 413 k-points) on 4 vCPUs (AMD EPYC), summing to 11 s.", "Together these used 2.9 vCPU-minutes."]}}